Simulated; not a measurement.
{"series": "Core levels after adsorption of NHx on bare TiN(100)", "what_changes": "the number of H", "about": "These values are gathered from the members' own records, and the series may have further members that aren't given here. A pair of members is compared in the methods that have both. The methods disagree on it if two put it in opposite orders, each by more than any stated margin, and it's otherwise too close to tell if one is within that margin. Signs are counted likewise. A percentage is null where the mean size is within the margin. Agreement between methods doesn't show that they're right.", "quantities": [{"quantity": "N 1s binding energy from the Fermi level, in eV", "methods_and_checks": ["Plane-wave PAW DFT in VASP 6.6.1, as the difference of total energies with and without a core hole, corrected on a surface for the hole's periodic images. Each functional takes the same structure, which r²SCAN+rVV10 in our DFT code relaxed, mostly from a learned potential's proposal. Each element's binding energies are tied to one measured line, so the functionals' agreement on their size shows little, and it's their changes between members that test them. The runs have a frozen core, and on our test molecules r²SCAN's 2p shifts of Al, Si, P and S were on average 6 to 7% larger than all-electron PySCF's, by up to 0.6 eV, and some metals' were off by as large a share or more. A small shift whose initial- and final-state parts nearly cancel can be off by a larger one. A member with unlike atoms of an element gives the sort that its note names. Unless the quantity names an element, that atom can be of another element from one member to the next, as the one that binds comes first. Outside metals each face has its own zero, its vacuum level, so a change of binding energy between faces includes that of their potentials, and spectra wouldn't show it as it stands. Members can differ in their site and coverage, and their own records have the known errors."], "members": [{"member": "N", "note": "1s of N, bonded to N and 5 Ti of the surface; its sort is unchecked against measurements", "r²SCAN": 398.35, "RPBE": 398.34, "PBEsol": 398.56}, {"member": "NH", "note": "1s of N in NH, bonded to H, and to Ti of the surface; its sort is unchecked against measurements", "r²SCAN": 395.89, "RPBE": 395.94, "PBEsol": 396.04}, {"member": "NH2", "note": "1s of N in NH2, bonded to 2 H, and to Ti of the surface; its own record has a doubt; its sort is unchecked against measurements. With a hole in every cell the work function is under 2 eV, so the species probably draws too many electrons.", "r²SCAN": 397.68, "RPBE": 397.62, "PBEsol": 397.65}, {"member": "NH3", "note": "1s of N in NH3, bonded to 3 H, and to Ti of the surface; its sort is unchecked against measurements", "r²SCAN": 400.8, "RPBE": 400.67, "PBEsol": 400.68}], "agreement": {"margin": 0.1, "all methods": {"on_each_member's_sign": {"agree": 4, "disagree": 0}, "on_each_pair's_order": {"agree": 6, "disagree": 0}}, "RPBE against r²SCAN": {"on_each_member's_sign": {"agree": 4, "disagree": 0}, "on_each_pair's_order": {"agree": 6, "disagree": 0}, "mean_difference": -0.0375, "mean_absolute_difference_as_percent_of_the_mean_size": 0.0, "mean_absolute_difference_in_changes_between_members_as_percent_of_their_mean_size": 3.8}, "PBEsol against r²SCAN": {"on_each_member's_sign": {"agree": 4, "disagree": 0}, "on_each_pair's_order": {"agree": 6, "disagree": 0}, "mean_difference": 0.0525, "mean_absolute_difference_as_percent_of_the_mean_size": 0.0, "mean_absolute_difference_in_changes_between_members_as_percent_of_their_mean_size": 7.6}}}, {"quantity": "shift from the substrate's own line, of a surface atom that the species has changed, in eV", "methods_and_checks": ["Plane-wave PAW DFT in VASP 6.6.1, as the difference of total energies with and without a core hole, corrected on a surface for the hole's periodic images. Each functional takes the same structure, which r²SCAN+rVV10 in our DFT code relaxed, mostly from a learned potential's proposal. Each element's binding energies are tied to one measured line, so the functionals' agreement on their size shows little, and it's their changes between members that test them. The runs have a frozen core, and on our test molecules r²SCAN's 2p shifts of Al, Si, P and S were on average 6 to 7% larger than all-electron PySCF's, by up to 0.6 eV, and some metals' were off by as large a share or more. A small shift whose initial- and final-state parts nearly cancel can be off by a larger one. A member with unlike atoms of an element gives the sort that its note names. Unless the quantity names an element, that atom can be of another element from one member to the next, as the one that binds comes first. Outside metals each face has its own zero, its vacuum level, so a change of binding energy between faces includes that of their potentials, and spectra wouldn't show it as it stands. Members can differ in their site and coverage, and their own records have the known errors."], "members": [{"member": "N", "note": "2p3/2 of surface Ti bonded to 4 N, and to N of the species; its sort is unchecked against measurements", "r²SCAN": -0.08, "RPBE": -0.1, "PBEsol": -0.11}, {"member": "NH", "note": "2p3/2 of surface Ti bonded to 5 N, and to N of the species; its sort is unchecked against measurements", "r²SCAN": 0.37, "RPBE": 0.28, "PBEsol": 0.22}, {"member": "NH2", "note": "2p3/2 of surface Ti bonded to 5 N, and to N of the species; its sort is unchecked against measurements", "r²SCAN": 0.65, "RPBE": 0.55, "PBEsol": 0.53}, {"member": "NH3", "note": "2p3/2 of surface Ti bonded to 5 N, and to N of the species; its sort is unchecked against measurements", "r²SCAN": 0.15, "RPBE": 0.12, "PBEsol": 0.11}], "agreement": {"margin": 0.1, "all methods": {"on_each_member's_sign": {"agree": 3, "disagree": 0, "too_close_to_tell": 1}, "on_each_pair's_order": {"agree": 6, "disagree": 0}}, "RPBE against r²SCAN": {"on_each_member's_sign": {"agree": 3, "disagree": 0, "too_close_to_tell": 1}, "on_each_pair's_order": {"agree": 6, "disagree": 0}, "mean_difference": -0.06, "mean_absolute_difference_as_percent_of_the_mean_size": 19.2, "mean_absolute_difference_in_changes_between_members_as_percent_of_their_mean_size": 12.4}, "PBEsol against r²SCAN": {"on_each_member's_sign": {"agree": 3, "disagree": 0, "too_close_to_tell": 1}, "on_each_pair's_order": {"agree": 6, "disagree": 0}, "mean_difference": -0.085, "mean_absolute_difference_as_percent_of_the_mean_size": 27.2, "mean_absolute_difference_in_changes_between_members_as_percent_of_their_mean_size": 18.3}}}]}